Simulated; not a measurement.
{"formula": "SrNi3Zn2", "space_group": "P6/mmm", "property": "optical response and colour of a metal", "method": {"name": "r²SCAN", "program": "dft", "known_error": "In our tests on 21 metals, its reflectance near 633 nm missed the measured one by 4 percentage points in the median, but by 19 to 28 in copper, TiN and AuAl₂, and in an earlier test by 38 in VN."}, "notes": ["The spectrum is that of independent particles, without local fields or spin–orbit coupling. The free electrons' damping isn't calculated, but taken as 0.1 eV. The transitions between bands are smeared by 0.1 eV, and their lifetimes, which would smooth peaks and dips, are left out.", "A reflectance is a flat surface's at normal incidence, and the colour is that of its mirror reflection in daylight. They and ε are means over polarisations. The film is free-standing and has that mean ε, and the sunlight is AM1.5G. The sphere is far smaller than the wavelength, and a value for a range is a mean over photon energy. The dip is the lowest clear local minimum from 390 to 750 nm, and its place is only rough.", "The lowest plasmon is taken as the first energy at which ε₁ rises through zero with an ε₂ under 2, or under 5 if that zero is sharp. The strongest peak of energy loss can lie far higher."], "structure": {"cell": {"a": 5.265, "c": 3.832}, "sites": [["Sr", "1a", 0, 0, 0], ["Ni", "3g", 0.5, 0, 0.5], ["Zn", "2c", "1/3", "2/3", 0]], "relaxed_in": "r²SCAN", "starting_structure": "a calculated one from the Open Quantum Materials Database"}, "values": {"unscreened_plasma_energy_of_free_electrons_eV": 4.59, "least_unscreened_plasma_energy_over_polarisations_eV": 3.08, "polarisation_of_plasmon_and_onset": "along c", "lowest_plasmon_eV": 7.53, "interband_onset_eV": null, "reflectance_percent": {"450 nm": 42, "550 nm": 56, "633 nm": 63, "650 nm": 64}, "permittivity_at_633_nm": {"ε1": -8.4, "ε2": 13}, "dip_in_reflectance": {"wavelength_nm": 460, "reflectance_percent": 42}, "interband_ε2": {"0.5 eV": 30, "0.75 eV": 37, "1 eV": 33, "1.25 eV": 37, "1.5 eV": 24, "2 eV": 12, "3 eV": 10, "5 eV": 4.8}, "plasmonic_quality_−ε1/ε2_at_633_nm": 0.66, "colour_CIELAB": {"L*": 80, "a*": 3, "b*": 13, "C*": 13}, "sunlight_absorbed_by_an_opaque_piece_percent": 38, "daylight_through_a_10_nm_film_percent": 38, "width_of_hyperbolic_range_eV": 0.0, "absorption_of_a_small_sphere_in_water_um2_per_um3": {"400 to 700 nm": 23, "700 to 1350 nm": 4.6}, "mean_interband_ε2_from_800_to_2500_nm": 33}, "ground_state": {"method": "r²SCAN", "program": "dft", "energy_above_hull_meV_per_atom": 8, "magnetic_order": "none"}, "notes_on_the_results": {"notes": ["The free electrons' plasma energy is 4.59 eV (3.1 across c and 6.6 along c). The plasmon is given for light polarised along c, where the crystal conducts best. That polarisation's ε₁ first rises through zero at 3.29 eV, but with an ε₂ of 9.9 that is too damped to count as a plasmon. The lowest zero that is sharp, or has little loss, is the plasmon at 7.53 eV. By axis, the lowest plasmons are: none under 8 eV (a zero at 0.49 eV is too damped) across c and 7.53 eV (a zero at 3.29 eV is too damped) along c.", "Up to 8 eV, the mean ε₂ of the transitions between bands has a local peak of 11 at 3.4 eV. For light polarised along c, the ε₂ of the transitions between bands is already over 1 at 0.3 eV, the lowest energy that is looked at, so no onset is given. A clear window, in which it stays under 1 just above the plasmon, is looked for only where the plasmon lies under 5 eV.", "At 633 nm, by axis, ε is −4.9 + 14i across c and −15 + 10i along c. Depending on the polarisation, it reflects 56% across c and 78% along c, a contrast of 22 points.", "The absorption of a small sphere of it in water has no strong, clear peak between 0.5 and 5 eV, but rises to 126 μm² per μm³ by 5 eV. The sphere's plasmon needs ε₁ near −3.5 and a small ε₂.", "From 0.49 eV to 1.13 eV, ε₁ is negative for one polarisation and positive for another, and that is the widest of several such stretches. But to count as hyperbolic it has to be larger in size than ε₂ in both, and no such range is 0.05 eV wide. Within that stretch it comes nearest at 0.60 eV, where ε is 19 + 38i across c and −128 + 38i along c."]}, "run_times": {"this_property": ["r²SCAN single point with independent-particle optics (6 atoms, 704 k-points, 49 empty bands, k·p interpolation between the k-points): 7.7 min on 4 vCPUs (AMD EPYC)."]}}